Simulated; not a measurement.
{"property": "how strain changes a hop's barrier", "host": "rock-salt MgO", "formula": "MgO", "defect": "an interstitial B", "symbol": "B_i", "method": "Plane-wave PAW DFT, in a supercell of 160 sites with one k-point away from Γ, Gaussian smearing of 0.01 eV and no symmetry, at 0 K and without vibrations, dispersion or spin–orbit coupling. The starts are the lowest form and the highest saddle of the lowest path for long-range travel that a search with elastic bands had found in r²SCAN, without strain and with an older build. r²SCAN relaxed the atoms to 0.005 eV/Å without strain, and to 0.01 at each strain of the series. The saddle, to twice those forces, came from a minimum-mode search that tested its curvature and order once but not its ends, and was mostly followed by relaxations across that mode and our own Newton steps along it. HSE06 and PBEsol each moved the atoms again, without strain. Each method has its own lattice and elastic constants, and its cutoff's middle is 570 eV in r²SCAN, 510 eV in HSE06 and 510 eV in PBEsol. Each relaxed cell was searched for lower electronic states. A strained one starts from the unstrained structure and magnetic order, so another form may come lower under strain. Dipoles come from the stress less the perfect supercell's, averaged over the defect's own symmetry. Charged formation energies have Kumagai and Oba's correction, with r²SCAN's static permittivity and its slope in the strain. Their dipoles take the band edge's own slope, in place of the program's estimated offset. A barrier is a plain difference of energies.", "known_error": "This kind missed its check against measurements. The main methods missed five measured migration volumes, all small, by 93% of their mean size on average. Only one was in a host with a gap, germanium, where r²SCAN has the right sign but over twice the size. No saddle's anisotropy was checked. A migration volume can depend on the supercell's size, mostly in oxides and Ge. In r²SCAN a larger supercell changed 13 of 77 migration volumes by over 10% and 0.5 Å³, with a median of 19% among those. Ten of them were among the 32 in oxides, and two among the five in Ge.", "definitions": "Strain and stress are positive in tension. The conventional cell's a lies along x and its b in the plane of x and y, and tensors are listed as xx, yy, zz, yz, xz and xy. The elastic dipole is minus the formation energy's slope in the strain, with the atoms' chemical potentials fixed. The relaxation volume is that energy's slope in the pressure, where 1 Å³ is 6.24 meV/GPa. It's the crystal's change of volume at a fixed number of sites. An atom's listed neighbours are only its nearest, and may leave out bonds that are over about a tenth longer. A charged defect's values depend on where its electrons go, and have the Fermi level tied to the valence band's top unless they name the conduction band. Where a strain splits either edge, dipoles and slopes take its mean. The barrier is the saddle's energy over the lowest form's, which needn't lie beside it, and leaves out the defect's formation. The migration dipole is the saddle's less the mean over the lowest form's orientations, and a positive migration volume means that pressure raises the barrier. Under biaxial strain the crystal is a film on the named plane with a free face, and under uniaxial stress a bar along the named direction with free sides, both by linear elasticity. Slopes are for the printed orientation under each equivalent plane or direction. The series takes at each sign the one that lowers the energy most, as if the defect could turn, and does so for the form and the saddle separately, so it gives the easiest copy of this hop, which needn't be enough for long-range travel. The barrier's slopes hold only while a strain splits the lowest form's orientations by less than kT.", "notes": ["This charge needn't be the stable one at a given Fermi level.", "In r²SCAN the correction for the charge's images gives +5 Å³ of the relaxation volume of the lowest form, which is less sure for that."], "host_crystal": {"space_group": "Fm-3m", "a_b_c_Å": {"r²SCAN": [4.204, 4.204, 4.204], "HSE06": [4.202, 4.202, 4.202], "PBEsol": [4.215, 4.215, 4.215]}, "volume_per_atom_Å3": {"r²SCAN": 9.29, "HSE06": 9.27, "PBEsol": 9.36}, "bulk_modulus_GPa": {"r²SCAN": 167, "HSE06": 167, "PBEsol": 157}, "elastic_constants_in_r²SCAN_GPa": {"C11": 310, "C12": 95, "C44": 157}, "band_gap_eV": {"r²SCAN": 5.69, "HSE06": 6.55, "PBEsol": 4.62}, "gap_under_pressure_meV_per_GPa": {"r²SCAN": 61.2, "HSE06": 64.5, "PBEsol": 61.0}}, "lowest_form": {"charge": 3, "net_spin_μB": 0, "structure_in_r²SCAN": {"point_group_within_0.1_Å": "-43m", "in_words": "One B lies between the sites, with 4 O at 1.49 Å and 4 Mg at 2.17 Å. The host's other largest moves are Mg by 0.35 Å, Mg by 0.35 Å, Mg by 0.35 Å and Mg by 0.35 Å.", "nearest_atoms_Å": ["B 0.00 0.00 0.00", "O -0.86 0.86 0.86", "O -0.86 -0.86 -0.86", "O 0.86 0.86 -0.86", "O 0.86 -0.86 0.86", "Mg -1.25 1.26 -1.25", "Mg -1.25 -1.26 1.25", "Mg 1.25 1.26 1.25", "Mg 1.25 -1.26 -1.25"]}, "Bader_charges_and_volumes_in_r²SCAN": "B +2.35 e and 1.2 Å³; the perfect host's Mg +1.74 e and 4.4 Å³; the perfect host's O -1.74 e and 14.1 Å³", "elastic_dipole_eV": {"r²SCAN": [17.9, 17.9, 17.9, 0.0, 0.0, 0.0], "HSE06": [17.4, 17.4, 17.4, 0.0, 0.0, 0.0], "PBEsol": [17.7, 17.7, 17.7, 0.0, 0.0, 0.0]}, "relaxation_volume_Å3": {"r²SCAN": 17.2, "HSE06": 16.8, "PBEsol": 18.0}, "relaxation_volume_with_the_Fermi_level_at_the_conduction_band_Å3": {"r²SCAN": 46.6, "HSE06": 47.7, "PBEsol": 47.3}}, "saddle": {"charge": 3, "net_spin_μB": 0, "structure_in_r²SCAN": {"point_group_within_0.1_Å": "m", "in_words": "One B lies between the sites, with 3 O at 1.43 to 1.54 Å, 1 Mg at 2.10 Å and 1 Mg at 2.27 Å. One Mg lies between the sites, with 4 O at 1.82 to 1.91 Å, 1 B at 2.10 Å and 1 Mg at 2.34 Å. A site of Mg, which in the perfect crystal has 6 neighbours at a mean 2.10 Å, is empty, with 2 O at 1.38 to 1.49 Å, 2 O at 2.12 to 2.13 Å and 2 O at 2.37 to 2.38 Å from its middle. The host's other largest moves are O by 0.77 Å, O by 0.67 Å, Mg by 0.41 Å and Mg by 0.35 Å.", "nearest_atoms_Å": ["Mg -0.73 0.74 -0.07", "B 0.74 -0.75 0.07", "O 0.16 -0.16 1.36", "O 2.10 -0.29 0.00", "O 0.28 -2.10 0.00", "O 0.14 -0.15 -1.47", "O 0.05 2.38 0.00", "O -2.37 -0.05 0.00", "Mg 2.34 -2.35 -0.02", "Mg -2.39 2.40 0.01"]}, "Bader_charges_and_volumes_in_r²SCAN": "B +2.34 e and 1.4 Å³; Mg +1.70 e and 4.1 Å³", "elastic_dipole_eV": {"r²SCAN": [30.5, 30.5, 10.9, 0.3, -0.3, -7.9], "HSE06": [29.9, 29.9, 10.7, 0.3, -0.3, -7.9], "PBEsol": [29.5, 29.5, 11.1, 0.3, -0.3, -7.5]}, "relaxation_volume_Å3": {"r²SCAN": 23.0, "HSE06": 22.6, "PBEsol": 23.8}, "relaxation_volume_with_the_Fermi_level_at_the_conduction_band_Å3": {"r²SCAN": 52.5, "HSE06": 53.6, "PBEsol": 53.1}}, "hop": {"largest_moves_between_its_ends": "B by (0.0, 0.0, 2.1) Å", "barrier_eV": {"r²SCAN": 2.62, "HSE06": 2.63, "PBEsol": 2.48}, "migration_dipole_eV": {"r²SCAN": [12.7, 12.7, -7.0, 0.3, -0.3, -7.9], "HSE06": [12.5, 12.5, -6.7, 0.3, -0.3, -7.9], "PBEsol": [11.9, 11.9, -6.5, 0.3, -0.3, -7.5]}, "migration_volume_Å3": {"r²SCAN": 5.9, "HSE06": 5.9, "PBEsol": 5.9}, "slopes_of_the_barrier": {"meV_per_%_of_biaxial_strain": {"(0 0 1)": {"r²SCAN": -297, "HSE06": -293, "PBEsol": -278}, "(0 1 0), (1 0 0)": {"r²SCAN": 21, "HSE06": 21, "PBEsol": 20}}, "meV_per_%_of_strain_under_uniaxial_stress": {"[1 1 0]": {"r²SCAN": -58, "HSE06": -57, "PBEsol": -51}, "[1 -1 0]": {"r²SCAN": -224, "HSE06": -223, "PBEsol": -210}, "[1 0 -1], [0 1 1]": {"r²SCAN": 7, "HSE06": 7, "PBEsol": 6}, "[1 0 1], [0 1 -1]": {"r²SCAN": 13, "HSE06": 14, "PBEsol": 12}}}, "classical_rates_with_an_assumed_prefactor_of_1e13_per_s": {"at_400_°C": {"log10_of_hops_per_s": {"r²SCAN": -6.6, "HSE06": -6.7, "PBEsol": -5.6}, "factor_at_1_GPa_of_pressure": {"r²SCAN": 0.53, "HSE06": 0.53, "PBEsol": 0.53}, "range_of_the_methods_in_decades": 1.1}}}, "agreement_of_the_methods": "Each of the defect's volumes and slopes has 3 methods. Of the 10 that aren't close to zero, they agree on every sign, and their range is a median 6% of the largest size.", "series_in_r²SCAN": {"hydrostatic_pressure": {"volume_change_%": [-1.5, 0.0, 1.5], "pressure_GPa": [2.58, 0.0, -2.42], "lowest_form": {"mean_distance_from_B_to_its_4_nearest_O_Å": [1.49, 1.492, 1.495]}, "saddle": {"mean_distance_from_B_to_its_3_nearest_O_Å": [1.47, 1.469, 1.468]}, "barrier_eV": [2.709, 2.618, 2.525]}, "biaxial_strain_on_(0 0 1)_unless_another_is_named": {"strain_%": [-2.0, -1.0, 0.0, 1.0, 2.0], "stress_GPa": [-7.88, -3.7, 0.0, 3.26, 6.12], "volume_change_per_unit_strain": 1.39, "lowest_form": {"mean_distance_from_B_to_its_4_nearest_O_Å": [1.489, 1.491, 1.492, 1.494, 1.496]}, "saddle": {"plane": ["(0 1 0)", "(0 1 0)", null, "(0 0 1)", "(0 0 1)"], "mean_distance_from_B_to_its_3_nearest_O_Å": [1.465, 1.467, 1.469, 1.462, 1.457]}, "barrier_eV": [2.531, 2.583, 2.618, 2.339, 2.09]}, "uniaxial_stress_along_[1 1 0]_unless_another_is_named": {"strain_%": [-1.0, 0.0, 1.0], "stress_GPa": [-3.4, 0.0, 3.19], "volume_change_per_unit_strain": 0.66, "lowest_form": {"mean_distance_from_B_to_its_4_nearest_O_Å": [1.492, 1.492, 1.493]}, "saddle": {"direction": ["[1 0 1]", null, "[1 -1 0]"], "mean_distance_from_B_to_its_3_nearest_O_Å": [1.468, 1.469, 1.463]}, "barrier_eV": [2.6, 2.618, 2.4]}}, "run_times": ["r²SCAN relaxation and search for lower states of the perfect supercell, in the DFT code (160 atoms): 104 s on 8 vCPUs (AMD EPYC).", "r²SCAN relaxation and search for lower states, in the DFT code (161 atoms): 135 s on 8 vCPUs (AMD EPYC).", "r²SCAN relaxations and searches for lower states under strain of the perfect supercell, in the DFT code, 6 runs (160 atoms): 143 to 324 s each on 8 vCPUs (AMD EPYC).", "r²SCAN relaxations and searches for lower states under strain, in the DFT code (161 atoms): 1,263 s on 8 vCPUs (Intel Xeon).", "r²SCAN saddle search and search for lower states, in the DFT code (161 atoms): 464 s on 8 vCPUs (AMD EPYC).", "r²SCAN saddle searches and searches for lower states under strain, in the DFT code (161 atoms): 824 s on 8 vCPUs (AMD EPYC).", "HSE06 relaxation and search for lower states of the perfect supercell, in the DFT code (160 atoms): 27 s on one H100.", "HSE06 relaxation and search for lower states, in the DFT code (161 atoms): 23 s on one H200.", "HSE06 saddle search and search for lower states, in the DFT code (161 atoms): 65 s on one H200.", "PBEsol relaxation and search for lower states of the perfect supercell, in the DFT code (160 atoms): 60 s on 8 vCPUs (AMD EPYC).", "PBEsol relaxation and search for lower states, in the DFT code (161 atoms): 77 s on 8 vCPUs (AMD EPYC).", "PBEsol saddle search and search for lower states, in the DFT code (161 atoms): 91 s on 8 vCPUs (AMD EPYC)."]}